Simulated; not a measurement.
{"formula": "BaTiO3", "space_group": "P4mm", "property": "a dopant's or impurity's charge states, levels and formation energy", "of": {"defect": "Ce on Ti's site"}, "series": ["Guests on Ti's site in BaTiO3 (P4mm)", "Ce on Ti's site in different crystals"], "results": {"r²SCAN": {"method": {"name": "r²SCAN supercell at one k-point, searched from several starting structures in PBEsol, corrected for its size, and set against HSE06's band edges, with the energies of the states that are stable or nearly so from a larger supercell of 130 atoms", "program": "VASP 6.6.1 for the supercells and the alignment of the band edges, and our DFT code for the host's permittivities, gap in HSE06 and competing phases, with our own scripts for the search, the relaxations and the size correction", "known_error": "Levels of a 4f shell weren't checked against measurement. In r²SCAN, Eu's lay 1.1 and 2.9 eV nearer the valence band, in two crystals, than an empirical model of spectra puts them. Formation energies were checked only for 8 interstitial 3d metals in Si, and were 0.43 eV (16%) from measured ones on average, and mostly too low.", "formation_energies": "They are VASP's, all raised by 0.06 eV, which is our DFT code's difference from it on single points at a charge of 0, each with its own elements. That is because VASP's PAW files here are lighter."}, "values": {"host_band_gap_in_HSE06_eV": 3.31, "stable_charges": [0], "transition_levels": [], "formation_energy_with_fermi_level_at_valence_band_top_eV": {"0": 0.73}, "formation_energy_with_fermi_level_in_mid_gap_eV": 0.73, "growth_for_these_energies": {"favours_the_defect": "most", "chemical_potentials_from_elements_at_0_K_eV": {"Ce": -4.51, "Ti": -4.41}, "in_equilibrium_with": ["solid BaCeO₃ from the Materials Project"]}}, "bader_charges": {"method": "Bader's partition of r²SCAN's density in our DFT code, on VASP's structures and spins, in units of e. They are usually much smaller than formal charges.", "by_the_cell's_charge": {"0": {"guest": 2.3, "atom_that_it_replaces": 2.3, "nearest_neighbours": [{"element": "O", "count": 6, "mean_charge": -1.27, "in_the_perfect_crystal": -1.29}]}}}, "second_code": {"method": "Our DFT code repeated the stable states in r²SCAN as single points on VASP's structures and spins, with its own PAW files and its own energies of the elements. It then searched each for a lower electronic state, with the spin free and the atoms held. The structures, the band edges, any change in a larger supercell and any hydrogen-like estimate are taken from the first calculation, so those aren't checked. For a localised carrier only the closed shell at its structure was repeated, since its energy is taken from that.", "formation_energy_from_the_elements_in_mid_gap": {"VASP_eV": 0.57, "dft_eV": 0.63, "difference_as_percent": 10.4}, "search_by_charge": {"0": "It found no state more than 0.05 eV lower."}}}, "HSE06": {"method": {"name": "HSE06 supercell at one k-point, with the atoms relaxed from where r²SCAN left them after a search in PBEsol, and corrected for its size, with r²SCAN's changes of energy in a larger supercell of 130 atoms", "program": "Our DFT code, after the semilocal runs in VASP 6.6.1, with our own scripts for the search, the relaxations and the size correction", "known_error": "Levels of a 4f shell weren't checked against measurement. In r²SCAN, Eu's lay 1.1 and 2.9 eV nearer the valence band, in two crystals, than an empirical model of spectra puts them."}, "values": {"host_band_gap_eV": 3.35, "stable_charges": null, "transition_levels": [{"charges": "+1/0", "above_valence_band_eV": null, "below_conduction_band_eV": null}]}}, "DD-RSH-CAM": {"method": {"name": "DD-RSH-CAM supercell at one k-point, with the atoms relaxed from where r²SCAN left them after a search in PBEsol, and corrected for its size, with r²SCAN's changes of energy in a larger supercell of 130 atoms", "program": "Our DFT code, after the semilocal runs in VASP 6.6.1, with our own scripts for the search, the relaxations and the size correction", "known_error": "Levels of a 4f shell weren't checked against measurement. In r²SCAN, Eu's lay 1.1 and 2.9 eV nearer the valence band, in two crystals, than an empirical model of spectra puts them."}, "values": {"host_band_gap_eV": 4.31, "stable_charges": null, "transition_levels": [{"charges": "+1/0", "above_valence_band_eV": null, "below_conduction_band_eV": null}]}}}, "agreement": "This defect has settled charges or levels only in r²SCAN, so no other functional confirms them.", "formation_energy_from_the_elements_in_mid_gap": {"about": "The guest comes from its element at 0 K, and any atom that it replaces returns to its own, so no compound limits their chemical potentials. The Fermi level is in the middle of HSE06's gap, and each method has its own lowest charge there. The elements have r²SCAN's structures and magnetic orders in each method, but for weak moments and moves worth under 0.05 eV, and any change that r²SCAN found in a larger supercell is added in each. Unless it's noted otherwise, the r²SCAN and rev-vdW-DF2 values are VASP's, shifted by our DFT code's difference from it on single points in r²SCAN. The HSE06 value comes from the same code and supercells as its levels, with no dispersion forces. The rev-vdW-DF2 value comes from single points in VASP on r²SCAN's structures and spins, at each charge within 0.5 eV of the lowest in r²SCAN. HSE06's and rev-vdW-DF2's formation energies haven't been checked against measurements. HSE06's value rests on elemental Ce and Ti, and a hybrid is poorly suited to a metal with partly filled d bands.", "r²SCAN": {"program": "VASP, shifted towards our DFT code", "charge": 0, "energy_eV": 0.63}, "HSE06": {"program": "our DFT code", "charge": 0, "energy_eV": 0.0, "by_charge_with_fermi_level_at_valence_band_top_eV": {"0": 0.0}}, "rev-vdW-DF2": {"program": "VASP, shifted towards our DFT code", "charge": 0, "energy_eV": 0.79}, "agreement": {"on_the_sign": "too near zero to tell", "spread_eV": 0.79, "spread_as_percent_of_the_mean_size": 167}}, "explaining_quantities": {"about": "These are for the first supercell, and the charges that came out stable, except those whose energy is only an estimate. Each functional relaxes from the last one's structure, and stops once it's predicted to gain under 8 meV more (16 in r²SCAN, after its first step), so distances may be a few hundredths of an Å off its own minimum, or still the last one's. One k-point can split bonds that should be equal, by as much as 6% for a soft centre in a narrow gap, and so a splitting of that size doesn't show a real distortion. A guest's move off its site may be false too. Orbitals are Kohn–Sham ones at the supercell's one k-point, which misses the band edges, and count from that functional's own valence-band top with no correction for the cell's charge, so they aren't transition levels. The nearest atoms needn't all be bonded.", "host_band_edges_on_r²SCAN's_structure_with_the_mean_potentials_aligned": {"r²SCAN": {"valence_band_top_eV": 0.0, "conduction_band_bottom_eV": 2.18}, "HSE06": {"valence_band_top_eV": -0.72, "conduction_band_bottom_eV": 2.58}}, "r²SCAN": {"moments_and_shares": "within VASP's atomic spheres", "nearest_atoms_of_the_replaced_atom_Å": {"O": [1.85, 1.99, 1.99, 1.99, 2.0, 2.27]}, "by_charge": {"+1": {"is_settled": false, "nearest_atoms_Å": {"O": [2.14, 2.16, 2.17, 2.18, 2.2, 2.27]}, "guest_off_its_site_Å": 0.09, "largest_move_of_a_host_atom_Å": 0.28, "percent_of_the_trapped_carrier_on_the_guest": 2}, "0": {"no_atom_moved_in_this_functional": true, "nearest_atoms_Å": {"O": [2.15, 2.16, 2.16, 2.16, 2.18, 2.27]}, "guest_off_its_site_Å": 0.09, "largest_move_of_a_host_atom_Å": 0.25, "the_cell's_moment_μB": 0, "highest_filled_orbital": {"eV": -0.26, "percent_on_the_guest": 1}, "lowest_empty_orbital": {"eV": 2.19, "percent_on_the_guest": 99}}}}, "HSE06": {"moments_and_shares": "Hirshfeld's and Voronoi's, in our DFT code", "nearest_atoms_of_the_replaced_atom_Å": {"O": [1.8, 1.98, 1.99, 2.0, 2.0]}, "by_charge": {"+1": {"is_settled": false, "nearest_atoms_Å": {"O": [2.14, 2.15, 2.16, 2.18, 2.2, 2.29]}, "guest_off_its_site_Å": 0.09, "largest_move_of_a_host_atom_Å": 0.3, "the_cell's_moment_μB": 1, "moment_on_the_guest_μB": 0.0, "highest_filled_orbital": {"eV": -0.4, "percent_on_the_guest": 0}, "lowest_empty_orbital": {"eV": 1.3, "percent_on_the_guest": 1}}, "0": {"is_settled": false, "nearest_atoms_Å": {"O": [2.15, 2.16, 2.16, 2.16, 2.16, 2.28]}, "guest_off_its_site_Å": 0.09, "largest_move_of_a_host_atom_Å": 0.27, "the_cell's_moment_μB": 0, "highest_filled_orbital": {"eV": -0.29, "percent_on_the_guest": 0}, "lowest_empty_orbital": {"eV": 3.76, "percent_on_the_guest": 9}}}}, "DD-RSH-CAM": {"moments_and_shares": "Hirshfeld's and Voronoi's, in our DFT code", "nearest_atoms_of_the_replaced_atom_Å": {"O": [1.78, 1.98, 1.99, 2.0, 2.01]}, "by_charge": {"+1": {"is_settled": false, "nearest_atoms_Å": {"O": [2.15, 2.15, 2.16, 2.18, 2.19, 2.29]}, "guest_off_its_site_Å": 0.1, "largest_move_of_a_host_atom_Å": 0.28, "the_cell's_moment_μB": 1, "moment_on_the_guest_μB": 0.0, "highest_filled_orbital": {"eV": -0.4, "percent_on_the_guest": 0}, "lowest_empty_orbital": {"eV": 2.67, "percent_on_the_guest": 1}}, "0": {"is_settled": false, "nearest_atoms_Å": {"O": [2.15, 2.15, 2.16, 2.17, 2.17, 2.29]}, "guest_off_its_site_Å": 0.1, "largest_move_of_a_host_atom_Å": 0.27, "the_cell's_moment_μB": 0, "highest_filled_orbital": {"eV": -0.3, "percent_on_the_guest": 0}, "lowest_empty_orbital": {"eV": 4.77, "percent_on_the_guest": 2}}}}}, "structure": {"host": {"relaxed_in": "r²SCAN", "relaxed_by": "our DFT code", "cell": {"a": 3.972, "c": 4.113}, "sites": [["Ba", "1a", 0, 0, 0], ["Ti", "1b", 0.5, 0.5, 0.4818], ["O", "1b", 0.5, 0.5, 0.0394], ["O", "2c", 0.5, 0, 0.5223]], "starting_structure": "a measured one from the Crystallography Open Database"}, "defect_in_r²SCAN": {"supercell_vectors_Å": [[-3.972, -7.944, -4.113], [3.972, -7.944, 4.113], [-7.944, 3.972, 4.113]], "the_16_nearest_atoms_from_the_guest_by_charge_Å": {"+1, not settled": [["O", -2.14, 0.0, 0.08], ["O", 2.15, 0.03, 0.09], ["O", 0.02, 2.17, 0.1], ["O", 0.01, 0.03, -2.18], ["O", 0.17, -2.19, 0.1], ["O", 0.0, 0.01, 2.27], ["Ba", -2.01, 2.02, -2.05], ["Ba", 2.0, 2.02, 2.07], ["Ba", -2.02, -1.98, -2.09], ["Ba", -1.99, 2.05, 2.06], ["Ba", 2.01, -1.99, -2.11], ["Ba", 1.99, 2.03, -2.09], ["Ba", -2.02, -2.01, 2.1], ["Ba", 2.03, -1.99, 2.11], ["Ti", 4.03, 0.05, -0.1], ["Ti", -0.1, -4.04, -0.11]], "0": [["O", -2.15, 0.0, 0.1], ["O", 0.01, -2.15, 0.11], ["O", 2.16, 0.0, 0.09], ["O", 0.02, 2.16, 0.11], ["O", 0.01, 0.0, -2.18], ["O", 0.01, 0.0, 2.27], ["Ba", 2.0, 2.0, -2.1], ["Ba", -2.0, 2.0, -2.1], ["Ba", -2.0, -2.0, -2.1], ["Ba", -2.01, 2.02, 2.08], ["Ba", 2.02, -2.01, 2.08], ["Ba", 2.01, 2.01, 2.08], ["Ba", 2.01, -2.01, -2.1], ["Ba", -2.02, -2.02, 2.09], ["Ti", 0.0, -4.04, -0.1], ["Ti", -0.01, 4.04, -0.1]]}}}, "notes": {"on all the methods": ["By its imaginary polar vibration the perfect crystal would distort at 0 K, and these numbers are for the undistorted form.", "Charges from +2 to −2 were calculated, in a supercell of 60 atoms whose images lie 9.8 Å apart. There, at one mean-value k-point, away from Γ, VASP relaxed 25 defect structures with PBEsol, and then, with r²SCAN, the best at each charge that the defect held. A relaxation stops, often at its first step in the second functional, once it is predicted to gain under 4 meV more in the first or 8 meV in the second (16 after its first step), and that gain is counted. One that runs out of steps may have up to 50 meV left. The size correction (after Kumagai and Oba) uses a static permittivity taken as 21 to over 200 by axis. In our DFT code's perturbation theory with r²SCAN a polar vibration is imaginary, at 130i cm⁻¹, so the crystal has no static permittivity of its own, and that vibration is taken as real and very soft. Of the structures in PBEsol, 4 began from random distortions, at a charge of 0. Where PBEsol left other forms near the best there, the lowest few were relaxed in r²SCAN too. That stage found no clearly lower state that is counted.", "An electron that might trap itself beside it wasn't sought.", "Only the nearest neighbours are listed, so longer bonds may be left out.", "Every value leaves out spin–orbit coupling, which in r²SCAN hardly changes the host's gap.", "The host was relaxed with its symmetry kept. On a coarser k-mesh that both codes took, VASP's gap with the supercell's PAW files differs from our DFT code's in HSE06 by −0.095 eV (−2.9%), and in DD-RSH-CAM by −0.104 eV (−2.4%). The conduction-band bottom is set by our DFT code's gap, so depths below it from VASP's cells would change by as much against VASP's own.", "DD-RSH-CAM's share of exact exchange comes from the electronic permittivity in r²SCAN, and wasn't made self-consistent. Fitted to the screening in the random-phase approximation on r²SCAN's bands, its inverse range is 1.45 Å⁻¹.", "The search can still miss a lower structure. In 91 settled defects of a random sample, twelve further random starting structures at each charge that they held lowered the least energy at some Fermi level by over 0.1 eV in 11, in r²SCAN's first supercell. The median of those falls was 0.4 eV (17% of the gap), and the largest 1.9 eV. Counting unstable charges too, 27 of 424 states fell by over 0.1 eV. This record's values include no such further random structures.", "To scale any error here, 0.1 eV is 3% of this crystal's gap in HSE06. The tests and other runs of ours that the methods' notes cite mostly used earlier builds of the programs."], "on r²SCAN": ["Aligned by the mean electrostatic potential, HSE06's valence-band top lies 0.73 eV below r²SCAN's, and its conduction-band bottom 0.40 eV above r²SCAN's, whose gap is 2.18 eV with the supercell's settings. Unless it is said below, a deep level stays put while those edges move, so its depth changes by that edge's shift.", "With r²SCAN, VASP also relaxed the states that are stable or nearly so in a larger supercell, of 130 atoms whose images lie 12.6 Å apart, and corrected them likewise. That changed their energies by −0.12 eV at +1 with the hole trapped and −0.08 eV at 0. The results include those changes, while the structures and the relaxation that follows a capture are the first cell's. Any other charge takes the change of the nearest one that was repeated without a trapped carrier. Counting from the valence-band top, the first cell alone gave (+1/0) at 0.23 eV. Not all of that is settled.", "At a charge of 0, it has 6 O at 2.15 to 2.27 Å, where Ti had 6 O at 1.82 to 2.29 Å. At a charge of +1 the defect has the localised hole. 55% of its orbital is on one O, with 24% in all on two more O nearby. The first O's 2 bonds to Ti, of 1.97 to 2.00 Å, lengthen by 0.11 Å, and its 4 bonds to Ba, of 2.75 to 2.94 Å, change by between −0.01 and +0.04 Å.", "The following capture's numbers are only for information, and aren't settled, since the energy of one of its two charges isn't. At a charge of +1 the defect can capture an electron from the conduction-band bottom, which frees 3.04 eV. The atoms then move, by 1.8 amu^½ Å in mass-weighted distance, and give 0.88 eV to phonons, so the emission peaks at 2.16 eV. Of that relaxation, 0.34 eV is the correction for the cell's size, mostly for the ions' polarisation beyond it. The motion and its forces are only those within the cell. By the forces that set off that motion, the phonons' mean energy is 57 meV, and so the Huang–Rhys factor is 15. That makes the band 0.53 eV wide at half its height in the cold, and 0.59 eV at 300 K. The two states' parabolas cross 1.3 eV up, which is the classical barrier to capture without light. Any error in HSE06's gap passes into these energies.", "Where Ce has a partly filled d or f shell, its levels are less sure, since r²SCAN misplaces such a shell. Spin–orbit coupling is left out, though it is strong in the f shell of Ce.", "A hole traps itself beside it by 0.27 eV, and in the perfect crystal by perhaps 0.20 eV, so the defect hardly binds it, and the energy and levels at a charge of +1 aren't counted.", "These numbers aren't settled, and are only for information. With the Fermi level at the valence-band top, the formation energy came out at 1.57 eV at a charge of +2 and 0.46 eV at +1. A localised carrier's energy is from an orbital of the distorted cell without it, and moves with its band edge from r²SCAN to HSE06. Counted from the valence-band top, the runs put the level (+1/0) at 0.27 eV.", "O₂ is taken as no richer than at 1000 K and 1 bar, and all else is at 0 K.", "In such a compound of Ti, HSE06's gap may be too wide as well as too narrow, and the levels' depths err with it. The edges' error also passes into the formation energies of charged states, and of those with a shallow or localised carrier.", "The chemical potentials rest on energies at 0 K in r²SCAN, by our DFT code, of the elements, the host and any competing phases, each relaxed within its symmetry and searched for lower magnetic states in small cells. Those phases were picked from lists of known and predicted crystals by earlier calculations and learned potentials' estimates, so one may have been missed. Unmeasured cells that seem to be only the host with a little of the guest weren't counted.", "The formation energy depends only on the difference between the two chemical potentials, and other pairs may give the same."], "on HSE06": ["Our DFT code then relaxed the perfect cell and three of the defect's structures in HSE06, on the same lattice. The perfect cell's atoms moved by up to 0.03 Å, which gained 0.16 eV, and the defect's structures were given the same moves beforehand. The valence-band top and the gap of 3.35 eV are HSE06's by our DFT code for the crystal's own cell, whose atoms were relaxed likewise, but on a k-mesh and with its symmetry kept. That widened the gap by 0.04 eV.", "The study in r²SCAN has these doubts. A hole traps itself beside it by 0.27 eV, and in the perfect crystal by perhaps 0.20 eV, so the defect hardly binds it, and the energy and levels at a charge of +1 aren't counted. The hybrid started only from its structures, so a level beside a charge of +1 isn't settled here either.", "At each structure's end our DFT code searched for a lower electronic state, with the net spin free. The atoms were held in that search, so it can miss a state that is lower only once they have moved. For the states that count it found none more than 0.03 eV lower.", "With r²SCAN, VASP also relaxed the states that are stable or nearly so in a larger supercell, of 130 atoms whose images lie 12.6 Å apart, and corrected them likewise. That changed their energies by −0.12 eV at +1 and −0.08 eV at 0. HSE06 wasn't run in that cell, and its energies at those charges are given the same changes. Any other charge takes the change of the nearest one that was repeated without a trapped carrier. Where its own hole is spread and not trapped, that state takes the change of the one without it.", "As the Fermi level rises through the gap, the defect's charge seems to go from +1 to 0. (+1/0) isn't settled, and came out 0.24 eV above the valence-band top and 3.10 eV below the conduction-band bottom. No negative state was found to be stable in the gap.", "Counting from the valence-band top, the study from r²SCAN's energies, in HSE06's gap of 3.31 eV on r²SCAN's structure, has (+1/0) at 0.27 eV. That study's energy at a charge of +1 isn't plain r²SCAN's, whose self-interaction tends to spread a carrier. The trapped hole's energy is taken from its orbital, as calculated in the same structure without that carrier. Not all of that study's levels are settled.", "At a charge of 0, it has 6 O at 2.15 to 2.28 Å, where Ti had 6 O at 1.77 to 2.34 Å. At a charge of +1, with one unpaired electron and 66% of the atoms' spin on one O, it has 6 O at 2.14 to 2.29 Å, where Ti had 6 O at 1.77 to 2.34 Å.", "At a charge of +2 it can rearrange, but the best such structure that was found misses being stable by 0.67 eV where it comes nearest: it has 6 O at 2.06 to 2.28 Å, where Ti had 6 O at 1.77 to 2.34 Å, and one O atom has moved 1.6 Å off its site, and two O have formed a bond of 1.44 Å.", "The defect's own relaxation in HSE06 gained 0.09 eV at +2, 0.06 eV at +1 and 0.02 eV at 0.", "The following capture's numbers are only for information, and aren't settled, since its level isn't. At a charge of +1 the defect can capture an electron from the conduction-band bottom, which frees 3.10 eV. The atoms then move, by 2.2 amu^½ Å in mass-weighted distance, and give 1.07 eV to phonons, so the emission peaks at 2.03 eV. Of that relaxation, 0.29 eV is the correction for the cell's size, mostly for the ions' polarisation beyond it. The motion and its forces are only those within the cell. By the forces that set off that motion, the phonons' mean energy is 56 meV, and so the Huang–Rhys factor is 19. That makes the band 0.58 eV wide at half its height in the cold, and 0.65 eV at 300 K. The two states' parabolas cross 0.97 eV up, which is the classical barrier to capture without light. Any error in HSE06's gap passes into these energies.", "Where Ce has a partly filled d or f shell, its levels are less sure, since its starting structures and spins come from semilocal functionals, and a hybrid too can misplace such a shell. Spin–orbit coupling is left out, though it is strong in the f shell of Ce.", "In such a compound of Ti, HSE06's gap may be too wide as well as too narrow, and the levels' depths err with it.", "The search can miss holes that are trapped on separate anions, and the hybrid was given a further start for them only where its notes say so, on one choice of atoms. So a state with several holes may lie lower than any here, by some tenths of an eV or more, which would move or add levels on the valence band's side."], "on DD-RSH-CAM": ["Our DFT code then relaxed the perfect cell and three of the defect's structures in DD-RSH-CAM, on the same lattice. The perfect cell's atoms moved by up to 0.04 Å, which gained 0.24 eV, and the defect's structures were given the same moves beforehand. The valence-band top and the gap of 4.31 eV are DD-RSH-CAM's by our DFT code for the crystal's own cell, whose atoms were relaxed likewise, but on a k-mesh and with its symmetry kept. That widened the gap by 0.05 eV. DD-RSH-CAM's share of exact exchange falls from 100% at short range to 18% at long range, which is the inverse of the crystal's electronic permittivity, and is half way between at 0.3 Å. Where a band edge is made of d levels whose shell isn't full, DD-RSH-CAM's gap can be far too wide: by 1 to 3 eV in the monoxides from MnO to NiO (Liu et al., 2020, J. Phys.: Condens. Matter 32, 015502). In our tests it is 0.7 eV too wide in TiO₂, whose shell is empty, and in LiCoO₂, whose cobalt has no moment, it is 6.5 eV where HSE06 gives 4.2.", "The study in r²SCAN has these doubts. A hole traps itself beside it by 0.27 eV, and in the perfect crystal by perhaps 0.20 eV, so the defect hardly binds it, and the energy and levels at a charge of +1 aren't counted. The hybrid started only from its structures, so a level beside a charge of +1 isn't settled here either.", "At each structure's end our DFT code searched for a lower electronic state, with the net spin free. The atoms were held in that search, so it can miss a state that is lower only once they have moved. For the states that count it found none more than 0.03 eV lower.", "With r²SCAN, VASP also relaxed the states that are stable or nearly so in a larger supercell, of 130 atoms whose images lie 12.6 Å apart, and corrected them likewise. That changed their energies by −0.12 eV at +1 and −0.08 eV at 0. DD-RSH-CAM wasn't run in that cell, and its energies at those charges are given the same changes. Any other charge takes the change of the nearest one that was repeated without a trapped carrier. Where its own hole is spread and not trapped, that state takes the change of the one without it.", "As the Fermi level rises through the gap, the defect's charge seems to go from +1 to 0. (+1/0) isn't settled, and came out 0.94 eV above the valence-band top and 3.37 eV below the conduction-band bottom. No negative state was found to be stable in the gap.", "Counting from the valence-band top, the study from r²SCAN's energies, in HSE06's gap of 3.3 eV, has (+1/0) at 0.27 eV. That puts (+1/0) 3.04 eV below HSE06's conduction-band bottom. That study's energy at a charge of +1 isn't plain r²SCAN's, whose self-interaction tends to spread a carrier. The trapped hole's energy is taken from its orbital, as calculated in the same structure without that carrier. Not all of that study's levels are settled.", "At a charge of 0, it has 6 O at 2.15 to 2.29 Å, where Ti had 6 O at 1.76 to 2.35 Å. At a charge of +1, with one unpaired electron and 75% of the atoms' spin on one O, it has 6 O at 2.15 to 2.29 Å, where Ti had 6 O at 1.76 to 2.35 Å.", "At a charge of +2 it can rearrange, but the best such structure that was found misses being stable by 0.31 eV where it comes nearest: it has 6 O at 2.06 to 2.29 Å, where Ti had 6 O at 1.76 to 2.35 Å, and one O atom has moved 1.6 Å off its site, and two O have formed a bond of 1.42 Å.", "The defect's own relaxation in DD-RSH-CAM gained 0.15 eV at +2, 0.13 eV at +1 and 0.04 eV at 0.", "The following capture's numbers are only for information, and aren't settled, since its level isn't. At a charge of +1 the defect can capture an electron from the conduction-band bottom, which frees 3.37 eV. The atoms then move, by 2.4 amu^½ Å in mass-weighted distance, and give 1.19 eV to phonons, so the emission peaks at 2.19 eV. Of that relaxation, 0.30 eV is the correction for the cell's size, mostly for the ions' polarisation beyond it. The motion and its forces are only those within the cell. By the forces that set off that motion, the phonons' mean energy is 57 meV, and so the Huang–Rhys factor is 21. That makes the band 0.61 eV wide at half its height in the cold, and 0.68 eV at 300 K. The two states' parabolas cross 1.0 eV up, which is the classical barrier to capture without light. Any error in DD-RSH-CAM's gap passes into these energies.", "Where Ce has a partly filled d or f shell, its levels are less sure, since its starting structures and spins come from semilocal functionals, and a hybrid too can misplace such a shell. Spin–orbit coupling is left out, though it is strong in the f shell of Ce.", "The search can miss holes that are trapped on separate anions, and the hybrid was given a further start for them only where its notes say so, on one choice of atoms. So a state with several holes may lie lower than any here, by some tenths of an eV or more, which would move or add levels on the valence band's side."]}, "run_times": ["HSE06 single point, with a search for lower states, in our DFT code, 2 runs (60 atoms): 219 to 426 s each on 8 vCPUs (AMD EPYC, Intel Xeon).", "HSE06 relaxation, with a search for lower states, in our DFT code, 4 runs (60 atoms): 163 to 2,231 s each on 8 vCPUs (AMD EPYC, Intel Xeon).", "HSE06 band edges of the host in our DFT code (5 atoms): 8 s on 16 vCPUs (AMD EPYC).", "HSE06 relaxation of the host's own cell in our DFT code (5 atoms): 14 s on 8 vCPUs (AMD EPYC).", "HSE06 band edges of the host in our DFT code (5 atoms): 40 s on 8 vCPUs (Intel Xeon).", "DD-RSH-CAM single point, with a search for lower states, in our DFT code, 2 runs (60 atoms): 339 to 523 s each on 8 vCPUs (AMD EPYC, Intel Xeon).", "DD-RSH-CAM relaxation, with a search for lower states, in our DFT code, 4 runs (60 atoms): 299 to 2,265 s each on 8 vCPUs (AMD EPYC, Intel Xeon).", "DD-RSH-CAM band edges of the host in our DFT code (5 atoms): 9 s on 16 vCPUs (AMD EPYC).", "DD-RSH-CAM relaxation of the host's own cell in our DFT code (5 atoms): 21 s on 8 vCPUs (AMD EPYC).", "DD-RSH-CAM band edges of the host in our DFT code (5 atoms): 21 s on 8 vCPUs (AMD EPYC).", "HSE06 single point of a reference in our DFT code, 2 runs (1 to 2 atoms): 25 to 37 s each on 8 vCPUs (AMD EPYC).", "r²SCAN single point, with a search for lower states, in our DFT code, 3 runs (60 atoms): 29 to 86 s each on 8 vCPUs (AMD EPYC, Intel Xeon).", "r²SCAN single point of a reference in our DFT code, 2 runs (1 to 2 atoms): 3 to 6 s each on 8 vCPUs (AMD EPYC)."]}